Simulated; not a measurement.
{"formula": "GeAs4Te7", "space_group": "P-3m1", "property": "refractive index and optical absorption", "method": {"name": "r²SCAN+rVV10 by independent particles, moved to HSE06's gap, without excitons, local fields, phonons or spin–orbit coupling", "program": "dft", "known_error": "In our tests on 54 crystals with direct gaps over 1.2 eV, it missed the refractive index measured below the gap by 3% on average, while Abbe numbers were about a quarter too high, and absorption near the edge was often only half the measured."}, "notes": ["Local fields would lower the index and the absorption most for light polarised perpendicular to its layers. In our tests on four layered semiconductors, that index less the one within the layers was 0.2 to 0.6 too high, so a large birefringence may be half the real one, and a small one many times too small or of the wrong sign.", "Coordinates of k are in the reciprocal axes of the conventional cell.", "The remaining notes are on the crystal's structure and ground state.", "The ground state's two gaps alone don't show whether spin–orbit coupling has inverted the bands.", "With spin–orbit coupling a gap in r²SCAN+rVV10 is usually too narrow, unless the bands are inverted, so it needn't be nearer the real one than the gap without."], "caution": "Some of these results are doubtful; see the notes after them.", "structure": {"cell": {"a": 4.076, "c": 23.197}, "sites": [["Ge", "1a", 0, 0, 0], ["As", "2d", "1/3", "2/3", 0.1554], ["As", "2d", "1/3", "2/3", 0.4211], ["Te", "1b", 0, 0, 0.5], ["Te", "2c", 0, 0, 0.2228], ["Te", "2d", "1/3", "2/3", 0.6471], ["Te", "2d", "1/3", "2/3", 0.9248]], "relaxed_in": "r²SCAN+rVV10", "starting_structure": "a calculated one from the Materials Project"}, "values": {"refractive_index_at_long_wavelengths": 7.5, "electronic_permittivity": 56.3, "refractive_index_at_589_nm": 4.95, "refractive_index_at_589_nm_by_polarisation": {"across c": 4.54, "along c": 5.77}, "birefringence_at_long_wavelengths": 0.715, "birefringence_at_589_nm": 1.227, "abbe_number": null, "onset_of_direct_absorption_at_1_per_μm_eV": 0.62, "onset_above_band_gap_eV": 0.1, "onset_of_direct_absorption_at_10_per_μm_eV": 0.78, "direct_absorption_at_589_nm_per_μm": 140, "efficiency_of_an_ideal_solar_cell_0.5_μm_thick_by_direct_absorption_percent": 14.5}, "ground_state": {"method": "r²SCAN+rVV10", "program": "dft", "energy_above_hull_meV_per_atom": 21, "magnetic_order": "none"}, "notes_on_the_results": {"notes": ["Every transition is moved up by 0.19 eV, which makes the least direct gap 0.62 eV, as in HSE06. The band gap in HSE06 is 0.52 eV, and without phonons nothing is absorbed between the two.", "The transition across r²SCAN+rVV10's least direct gap, at a point near k = (0.05, 0.08, 0.15), is allowed: its Kane energy 2|p|²/m is 1.9 eV, as a mean over polarisations (1.9 across c and 1.8 along c).", "The polarisations' onsets lie close together: their spread, from where one reaches 1 per μm to where all do, is 0.01 eV.", "Up to 8 eV, the mean ε₂, smoothed, has a peak of 89 at 1.7 eV.", "Light of 589 nm lies above the direct gap, so the index there is the real part of a complex one, which we haven't tested and which can change fast with the wavelength. The mean index doesn't rise from 656 nm to 486, where it is 6.00 and 2.55, so it has no Abbe number.", "Sunlight (AM1.5G) offers 66.3 mA/cm² above the band gap of 0.52 eV, of which a film 500 nm thick on a mirror, with no reflection at its front, absorbs 61.5. With only the radiative loss of a perfect absorber with that gap, a film's efficiency would be 14.5%.", "Spin–orbit coupling, which is left out, narrows the least direct gap by 0.22 eV, and may move the onsets by as much. A solar cell's efficiency could be far from this one.", "The onsets share the error of HSE06's gap. In our tests on 27 semiconductors to which it gave under 1 eV, HSE06 missed the measured gap by 0.2 eV on average.", "The remaining notes are on the crystal's structure and ground state.", "In r²SCAN+rVV10, a gap as narrow as this crystal's is often half the real one, or less."]}, "run_times": {"this_property": ["HSE06 single point with band energies (12 atoms, 98 k-points, bands at 7 k-points): 5.0 min on 16 vCPUs (AMD EPYC).", "r²SCAN+rVV10 single point with independent-particle optics, 2 runs (12 atoms, 144 k-points): 80 s (1 k-point for the optics, 16 empty bands) and 15 min (60 empty bands) on 4 vCPUs (Intel Xeon).", "Together these used 2.4 vCPU-hours."]}}